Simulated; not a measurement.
{"formula": "Sm3Au3Bi4", "space_group": "I-43d", "property": "point defect", "of": {"defect": "Zr on Sm's site"}, "method": {"name": "HSE06 supercell at one k-point, with the atoms held where r²SCAN+rVV10 left them after a search in PBEsol, and corrected for its size", "program": "VASP 6.6.1, with our DFT code for the band gap and the permittivities, and pydefect 0.10.1 for the correction"}, "notes": ["Charges from +1 to −1 were calculated, in a supercell of 60 atoms whose images lie 10.1 Å apart. There, at one mean-value k-point, away from Γ, VASP relaxed ten defect structures with PBEsol, and then, with r²SCAN+rVV10, the best at each charge that the defect held. A relaxation stops, often at its first step in the second functional, once it is predicted to gain under 4 meV more in the first or 8 meV in the second, and that gain is counted. One that runs out of steps may have up to 50 meV left. The size correction (after Kumagai and Oba) uses a static permittivity of 36.", "Only the nearest neighbours are listed, so longer bonds may be left out.", "A shallow level's depth isn't the hybrid's own, since the model takes its mass and permittivity from the study in r²SCAN.", "The remaining notes are on the crystal's structure and ground state.", "Sm is calculated as trivalent, with its 4f electrons held in the core, so their moment and levels are left out. Its PAW file is pslibrary's, regenerated with an added f projector that was set by agreement with VASP.", "Sm's empty 4f level may really lie below the conduction band, and narrow the gap.", "Without spin–orbit coupling, the gap in r²SCAN+rVV10 of a compound of Pb, Bi or Po can be far wider than the real one, as it is in PbTe and Bi₂Te₃."], "caution": "Some of these results are doubtful; see the notes after them.", "values": {"host_band_gap_eV": 0.77, "stable_charges": [1, 0], "transition_levels": [{"charges": "+1/0", "above_valence_band_eV": 0.77, "below_conduction_band_eV": 0.0, "kind": "shallow donor"}]}, "structure": {"cell": {"a": 10.136}, "sites": [["Sm", "12a", 0.375, 0, 0.25], ["Au", "12b", 0.875, 0, 0.25], ["Bi", "16c", 0.0896, 0.0896, 0.0896]], "relaxed_in": "r²SCAN+rVV10", "starting_structure": "a calculated one from the Materials Project"}, "ground_state": {"method": "r²SCAN+rVV10", "program": "our DFT code", "energy_above_hull_meV_per_atom": 0, "magnetic_order_without_4f_moments": "none"}, "notes_on_the_results": {"notes": ["VASP then ran HSE06 on two of the defect's structures and on the perfect cell, with the atoms held. Those are the states that were stable in r²SCAN or might become so, with any other spin that lay lowest in PBEsol but that neither of the two could hold, and the hybrid hasn't tested any other charge. The valence-band top is the perfect cell's highest level, moved by r²SCAN's step from its k-point to the true top, and the gap of 0.8 eV is HSE06's by our DFT code. Spin–orbit coupling is left out, and may narrow that gap by up to about 1 eV. The 4f electrons of Sm are held in the core, so any band edge, level or trapping that they would bring is left out.", "As the Fermi level rises through the gap, the defect's charge goes from +1 to 0. (+1/0) is shallow: no deeper state of its electron was found, and a hydrogen-like model with a calculated band mass of 0.2 free-electron masses binds it by under 0.01 eV. No negative state was found to be stable in the gap.", "Counting from the valence-band top, the study from r²SCAN+rVV10's energies, in the same gap, has (+1/0) shallow, under 0.01 eV from the conduction-band bottom by a hydrogen-like model.", "At a charge of +1, it has 4 Au at 2.95 to 3.00 Å and 8 Bi at 3.30 to 3.61 Å, where Sm had 4 Au at 3.10 Å and 8 Bi at 3.44 to 3.58 Å.", "Where Zr has a partly filled d or f shell, its levels are less sure, since its structures and spins come from semilocal functionals, and a hybrid too can misplace such a shell. At a charge of −1 the extra electrons spread widely from each of the search's usual starting structures that settled in PBEsol, whose conduction band lies too low. So four distorted starting structures were relaxed again at a k-point where that band lies 0.17 eV higher. None gave a settled structure with those electrons localised in the gap. A DX centre isn't ruled out.", "The remaining notes are on the crystal's structure and ground state.", "A further run in VASP shows that spin–orbit coupling may open, close or invert a gap in the ground state."], "on_the_method": {"known_error": "Twenty donors' levels were 0.13 eV from measured ones on average, but the eight deeper than 0.1 eV were 0.3 off and the worst 1.2."}}, "run_times": {"this_property": ["Our DFT code, r²SCAN single point, 2 runs (20 atoms): 16 s (3×3×3 k-mesh) and 39 s (5×5×5 k-mesh) on 4 vCPUs (Intel Xeon).", "Our DFT code, r²SCAN single point with band energies, 2 runs (20 atoms, 4×4×4 k-mesh): 16 s (bands at 20 k-points) and 30 s (bands at 19 k-points) on 16 vCPUs (Intel Xeon).", "Our DFT code, r²SCAN single point with band energies (20 atoms, 32 k-points, bands at 4 k-points): 34 s on 4 vCPUs (Intel Xeon).", "Our DFT code, HSE06 single point with band energies (20 atoms, 3×3×3 k-mesh, bands at 1 k-point): 1.7 min on 16 vCPUs (AMD EPYC).", "Our DFT code, r²SCAN DFPT Γ-point phonons, permittivity and Born charges with their ground state (20 atoms, 5×5×5 k-mesh, 10×10×10 k-mesh for the field's response in a reduced basis): 19 min on 32 vCPUs (Intel Xeon).", "pydefect, finite-size charge corrections, 10 runs: 2 to 3 s each on 4 vCPUs (AMD EPYC), summing to 28 s.", "Its runs, timed or not, include those on the perfect crystal, and the semilocal search for the defect's structures."]}}